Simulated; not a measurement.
{"formula": "CaRuGe", "space_group": "P4/nmm", "property": "Bader charges", "method": {"name": "r²SCAN, with Bader's analysis of the density", "program": "our DFT code", "known_error": "In our tests on over 100 crystals, our DFT code's and VASP's mean charges of an element differed by 0.01 e in the median, and by about 0.3 e at most, in perchlorates, where our DFT code's match a calculation with all the electrons."}, "notes": ["A Bader charge is not an oxidation state: in a salt it's usually smaller, and in an alloy it also counts how the atoms share the space.", "Our own script averages the atoms' charges, and gives any maximum of the density on a bond between two like atoms of a non-metal or metalloid to those atoms.", "Electrons between the atoms, as in an electride, count as an atom's unless the density has a maximum there."], "values": {"mean_charges_e": {"Ca": 1.35, "Ru": -0.69, "Ge": -0.65}, "mean_basin_volumes_Å3": {"Ca": 15.1, "Ru": 19.9, "Ge": 26.8}}, "structure": {"origin_choice": 2, "cell": {"a": 4.318, "c": 6.632}, "sites": [["Ca", "2c", 0.25, 0.25, 0.3138], ["Ru", "2a", 0.75, 0.25, 0], ["Ge", "2c", 0.25, 0.25, 0.8155]], "relaxed_in": "r²SCAN", "starting_structure": "a calculated one from the Open Quantum Materials Database"}, "ground_state": {"method": "r²SCAN", "program": "our DFT code", "energy_above_hull_meV_per_atom": 0, "magnetic_order": "none"}, "run_times": {"this_property": ["Our DFT code, r²SCAN single point with Bader charges (6 atoms, 720 k-points): 17 s on 4 vCPUs (AMD EPYC)."]}}